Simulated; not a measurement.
{"formula": "Al2SiO5", "space_group": "P-1", "property": "point defect", "of": {"defect": "F on O's site", "site": ["O", "2i", 0.3192, 0.1223, 0.3151]}, "method": {"name": "r²SCAN supercell at one k-point, searched from several starting structures in PBEsol, corrected for its size, and set against HSE06's band edges, with the energies of the states that are stable or nearly so from a larger supercell of 224 atoms", "program": "VASP 6.6.1, with our DFT code for the band edges and the permittivity, and pydefect 0.10.1 for the correction", "known_error": "Twenty donors' levels were 0.15 eV from measured ones on average, but the seven deeper than 0.1 eV were 0.4 off and the worst 1.4; formation energies were 0.5 eV off for Schottky and Frenkel pairs, nearly all in halides, and a like calculation of neutral oxygen vacancies was 0.8 eV off; those tests had no larger supercell."}, "notes": ["Only the nearest neighbours are listed, so longer bonds may be left out. An element's sites are numbered in the order in which the structure lists them. HSE06 often makes so wide a gap too narrow, by a few tenths of an eV or, in the widest, by over 2 eV, so levels may lie further from one edge or both than is given, and one just inside the true gap may be missed. The edges' error also passes into the formation energies of charged states, and of those with a shallow or localised carrier.", "The remaining notes are on the crystal's structure and ground state.", "The gap in r²SCAN is typically 20 to 30% too narrow, by our tests."], "caution": "Some of these results are doubtful; see the notes after them.", "values": {"host_band_gap_eV": 7.7, "stable_charges": [1, -1], "further_charges_may_be_stable": true, "transition_levels": [{"charges": "+1/-1", "above_valence_band_eV": 7.09, "below_conduction_band_eV": 0.61}], "formation_energy_with_fermi_level_at_valence_band_top_eV": {"+1": -3.19, "-1": 10.99}, "formation_energy_with_fermi_level_in_mid_gap_eV": 0.66, "growth_for_these_energies": {"favours_the_defect": "most", "chemical_potentials_from_elements_at_0_K_eV": {"F": -4.88, "O": -4.55}, "in_equilibrium_with": ["elemental Si", "solid Al₂O₃ from the Materials Project", "solid Al₂SiO₄F₂ from the Materials Project"]}}, "structure": {"cell": {"a": 5.572, "b": 7.126, "c": 7.851, "alpha": 74, "beta": 89.98, "gamma": 78.88}, "sites": [["Al", "2i", 0.042, 0.3246, 0.296], ["Al", "2i", 0.1405, 0.9004, 0.3864], ["Al", "2i", 0.3357, 0.1115, 0.083], ["Al", "2i", 0.4504, 0.7028, 0.6988], ["Si", "2i", 0.2065, 0.7037, 0.065], ["Si", "2i", 0.3106, 0.2912, 0.6684], ["O", "2i", 0.0344, 0.2911, 0.0533], ["O", "2i", 0.0711, 0.2823, 0.5547], ["O", "2i", 0.1392, 0.8785, 0.6307], ["O", "2i", 0.1669, 0.8914, 0.1524], ["O", "2i", 0.2558, 0.4983, 0.2309], ["O", "2i", 0.2555, 0.501, 0.7249], ["O", "2i", 0.3192, 0.1223, 0.3151], ["O", "2i", 0.3711, 0.1094, 0.8532], ["O", "2i", 0.4352, 0.7167, 0.9354], ["O", "2i", 0.4549, 0.7249, 0.4546]], "relaxed_in": "r²SCAN", "starting_structure": "a measured one from the Crystallography Open Database"}, "ground_state": {"method": "r²SCAN", "program": "our DFT code", "energy_above_hull_meV_per_atom": 0, "magnetic_order": "none"}, "notes_on_the_results": {"notes": ["Charges from +1 to −1 were calculated, in a supercell of 96 atoms whose images lie 9.6 Å apart. There, at one mean-value k-point, away from Γ, VASP relaxed 41 defect structures with PBEsol, and then, with r²SCAN, the best at each charge that the defect held. A relaxation stops, often at its first step in the second functional, once it is predicted to gain under 4 meV more in the first or 8 meV in the second, and that gain is counted. One that runs out of steps may have up to 50 meV left. The size correction (after Kumagai and Oba) uses a static permittivity of 7.7 to 8.3 by axis. Each of three sites of O had its own search through the charges. The numbers here are for the site O7, on which the defect costs least in PBEsol at a charge of +1. Of the ten sites that O has, only three were calculated.", "Aligned by the mean electrostatic potential, HSE06's valence-band top lies 0.93 eV below r²SCAN's, and its conduction-band bottom 0.14 eV above r²SCAN's, whose gap is 6.63 eV with the supercell's settings. Unless it is said below, a deep level stays put while those edges move, so its depth changes by that edge's shift.", "With r²SCAN, VASP also relaxed the states that are stable or nearly so in a larger supercell, of 224 atoms whose images lie 13.2 Å apart, and corrected them likewise. That changed their energies by −0.04 eV at +1 and 0.00 eV at −1. The results include those changes, while the structures and any other state's energy are the first cell's. Counting from the valence-band top, the first cell alone gave (+1/−1) unsettled at 7.07 eV.", "The level (+1/−1) is where those two charges cross, but the charge 0 may be stable between them, since the search for a trapped electron found only one that has at most a quarter of its orbital on any one atom, and whose depth this method can't give. Such a carrier can still be a small polaron that one atom shares with its neighbours. By r²SCAN or r²SCAN+rVV10, with the self-interaction taken out, most that we examined had over two thirds of their orbital on seven atoms. The charge of −1 may not be stable at all, since the state at a charge of 0 may lie lower.", "At a charge of +1, it has 4 Al at 1.95 to 2.15 Å, where O had 4 Al at 1.85 to 1.98 Å. At a charge of −1, it has 1 Al at 1.75 Å, where O had 4 Al at 1.85 to 1.98 Å (of which 3 Al are now 2.50 to 2.81 Å away), and lies 1.2 Å off the site.", "The levels on the other sites are only for information, and are from r²SCAN's energies in the first supercell, counted from HSE06's valence-band top. On O9 it costs 0.45 eV more in mid-gap, and has (+1/−1) at 5.60 eV. On O6 it costs 0.65 eV more in mid-gap, and has (+1/−1) at 6.15 eV.", "These further numbers aren't settled. A state at a charge of 0 isn't counted, since a carrier might trap itself more deeply. If it is counted, then by r²SCAN's own states, at +1, 0 and −1, the metastable (+1/0) lies 0.03 eV below the conduction-band bottom. At a charge of 0 the search for a trapped electron found one that is bound by 0.83 eV, but only 19% of it lies on its leading atom. The distortion that traps the electron costs 3.24 eV, so that its light would peak at 3.63 eV.", "F₂ and O₂ are taken as no richer than at 1000 K and 1 bar, and all else is at 0 K. With the Fermi level less than 3.19 eV above the valence-band top its energy is below zero, so it would form until it had pushed the Fermi level back."]}, "run_times": {"this_property": ["Our DFT code, r²SCAN single point (32 atoms, 36 k-points): 6 s on 16 vCPUs (AMD EPYC).", "Our DFT code, HSE06 single point with band energies (32 atoms, 24 k-points, bands at 5 k-points): 2.2 min on 16 vCPUs (AMD EPYC).", "Our DFT code, r²SCAN single point with band energies (32 atoms, 72 k-points, bands at 4 k-points): 13 s on 16 vCPUs (AMD EPYC).", "Our DFT code, r²SCAN DFPT Γ-point phonons, permittivity and Born charges with their ground state (32 atoms, 36 k-points, further k-points of its own for the field's response): 88 s on 16 vCPUs (AMD EPYC).", "pydefect, finite-size charge corrections, 48 runs: 2 to 4 s each on 4 vCPUs, summing to 2.3 min.", "Its runs, timed or not, include those on the perfect crystal, and any on an element, but not those behind its hull of competing phases."]}}